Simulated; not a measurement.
{"formula": "Tl3CuCd2F9", "space_group": "C2/m", "property": "orbital make-up of the electronic states", "method": {"name": "r²SCAN+U (U = 3 eV on Cu), with Löwdin's projections of the states", "program": "our DFT code", "known_error": "In our tests on eleven compounds of Cr to Ni, VASP's U, which acts on other orbitals than our DFT code's, gave the d states 1 to 9 points more of the valence edge, in one made the lowest empty state another band's, and moved the d states' centre up by up to 0.4 eV and the anion's p down by up to 0.6 in the five where those were compared, while another choice of orbitals often changes a share by 10 to 60% of itself."}, "notes": ["Our DFT code projects the states on free atoms' orbitals, made orthogonal by Löwdin's method, and our own script averages over energy, so counts and shares are approximate.", "A shell's centre is the mean energy of the middle 80% of its filled states, over all its element's atoms, and its marks are the means around their 10% and 90% points. Its count includes its share of the bonds, so a formally empty shell has one too.", "What a shell has below the lowest energy that is counted, as in the 2s bands of N, O and F, is left out, so its count can be short.", "In our tests against measurement (in arXiv:1505.05245 and arXiv:2007.11150), r²SCAN put the d states of Zn and Cd 1.6 to 3.2 eV too high.", "Energies are from the valence-band top, and states are counted down to −12 eV, or −17 for Tl 6s and Cd 4d. A shell may have gaps between its marks, so its centre is a mean and needn't be a level. Weight in a distant band can pull a mark far out, and the centre too.", "The U lowers the filled states of the shell that it acts on and raises the empty ones, so these figures depend on its size.", "The shares of the highest filled and the lowest empty state are means over any states that are degenerate with them. Those within 0.3 eV can differ, since a flatter band nearby can outweigh that state.", "The rest of the states lies in shells that aren't named, such as most elements' outer s, or in no orbital, as between the atoms. Most metals' empty p shells aren't projected on, so their neighbours' counts and shares take in part of that weight.", "These states are calculated without spin–orbit coupling, which would split Tl 6p.", "The remaining notes are on the crystal's structure and ground state.", "In our tests on five chlorides and bromides, the gap in r²SCAN with a U was up to 1.5 eV too narrow. We have tested no fluoride, whose gap may be several eV too narrow.", "r²SCAN+U can choose the wrong magnetic order, or give one to a crystal that really has none.", "Where Cu is beyond divalent, the gap and the moments can be false: r²SCAN with a U gave both to LaCuO₃, whose films are paramagnetic metals (Wang et al., arXiv:2504.07369, 2025).", "With a U, an order of the d orbitals can distort a crystal far more than it really does."], "caution": "The crystal's structure or ground state is in some doubt; see the notes after the results.", "values": {"filled_shells": {"Tl 6s": {"electrons_per_atom": 1.9, "centre_eV": -2.34, "lower_mark_eV": -4.7, "upper_mark_eV": -0.6}, "Tl 6p": {"electrons_per_atom": 0.5, "centre_eV": -3.15, "lower_mark_eV": -5.1, "upper_mark_eV": -1.8}, "Cu 3d": {"electrons_per_atom": 9.1, "centre_eV": -3.18, "lower_mark_eV": -5.2, "upper_mark_eV": -1.0}, "Cd 4d": {"electrons_per_atom": 9.9, "centre_eV": -5.98, "lower_mark_eV": -6.8, "upper_mark_eV": -3.2}, "F 2p": {"electrons_per_atom": 5.7, "centre_eV": -2.88, "lower_mark_eV": -5.2, "upper_mark_eV": -1.5}}, "shares_within_0.3_eV_of_the_valence_band_top_percent": {"F 2p": 46, "Cu 3d": 46, "Cd 4d": 5, "the rest": 2}, "shares_within_0.3_eV_of_the_conduction_band_bottom_percent": {"Cu 3d": 78, "F 2p": 15, "Tl 6p": 1, "the rest": 6}, "shares_of_the_highest_filled_state_percent": {"F 2p": 51, "Cu 3d": 41, "Cd 4d": 7, "the rest": 1}, "shares_of_the_lowest_empty_state_percent": {"Cu 3d": 74, "F 2p": 12, "Tl 6p": 5, "the rest": 9}}, "structure": {"cell": {"a": 10.431, "b": 6.126, "c": 7.465, "beta": 91.49}, "sites": [["Tl", "2a", 0, 0, 0], ["Tl", "4i", 0.3354, 0, 0.3327], ["Cu", "2c", 0, 0, 0.5], ["Cd", "4i", 0.3296, 0, 0.8202], ["F", "2b", 0, 0.5, 0], ["F", "4e", 0.25, 0.25, 0], ["F", "4i", 0.1397, 0, 0.668], ["F", "8j", 0.0935, 0.241, 0.3522]], "relaxed_in": "r²SCAN+U (U = 3 eV on Cu)", "starting_structure": "a calculated one from the Alexandria database"}, "ground_state": {"method": "r²SCAN+U", "program": "our DFT code", "energy_above_hull_meV_per_atom": 9, "magnetic_order": "antiferromagnetic"}, "notes_on_the_results": {"notes": ["The remaining notes are on the crystal's structure and ground state.", "The crystal's relaxation began in space group P-3m1 with 15 atoms in the primitive cell, and didn't keep that symmetry.", "The electrons with a U may settle in several states, and this is the lowest that a search found in this cell."]}, "run_times": {"this_property": ["Our DFT code, r²SCAN+U single point with density of states (30 atoms, 5×5×5 k-mesh, 11×11×11 k-mesh for the density of states, spin-polarised): 8.7 min on 16 vCPUs (Intel Xeon)."]}}